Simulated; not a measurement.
{"material": "amorphous Fe₇₁B₂₁Ta₈", "nominal_atomic_percent": {"B": 21.0, "Fe": 71.0, "Ta": 8.0}, "how_its_cells_were_made": "The learned potential PET-OMat-S 1.0 cooled 4 melts of about 100 atoms (starting temperature 2400 to 3900 K) at 66 to 110 K/ps, with its pressure corrected to DFT's, to 45% of their starting temperature, and then to 300 K in a few ps. VASP, in r²SCAN at one k-point, with collinear spin from a ferromagnetic start, then relaxed each glass's atoms and volume at 0 K. So fast a quench leaves more disorder than a real glass has, and the composition may really crystallise or unmix.", "cell": "Number 1 of 4. One cell's values scatter about the glass's.", "atoms_in_the_cell": {"B": 20, "Fe": 69, "Ta": 8}, "structure": {"method": "A learned potential's quench, relaxed in r²SCAN by VASP.", "cubic_cell_side_angstrom": 10.229, "positions_angstrom": {"B": [[2.48, 2.8, 3.27], [9.72, 3.33, 2.71], [5.22, 3.52, 5.45], [8.05, 6.32, 1.81], [4.29, 8.51, 5.72], [6.4, 4.88, 5.63], [7.12, 7.65, 2.75], [6.43, 1.38, 3.71], [4.6, 4.96, 6.2], [5.46, 9.12, 8.45], [3.15, 9.25, 1.61], [9.81, 5.72, 7.08], [3.9, 9.69, 9.13], [2.61, 8.67, 6.28], [4.86, 2.37, 10.01], [9.38, 7.41, 6.55], [1.4, 0.18, 4.02], [4.59, 9.33, 2.54], [5.68, 4.16, 2.59], [2.64, 6.31, 9.1]], "Fe": [[7.72, 4.13, 1.99], [9.44, 4.67, 0.33], [0.71, 1.52, 2.21], [5.6, 0.82, 8.81], [3.0, 0.73, 2.77], [7.7, 8.05, 0.64], [1.15, 9.08, 2.38], [4.49, 0.49, 0.85], [0.63, 8.38, 4.96], [6.74, 3.31, 4.17], [5.77, 5.13, 8.09], [5.94, 6.14, 1.87], [3.05, 5.2, 7.48], [1.01, 4.48, 6.33], [9.32, 9.52, 6.96], [2.95, 9.0, 4.11], [8.97, 2.42, 0.72], [5.0, 5.33, 4.13], [3.95, 7.75, 7.89], [1.11, 2.84, 9.62], [7.7, 9.33, 8.82], [9.17, 7.86, 2.96], [9.59, 10.16, 3.91], [5.33, 4.21, 0.56], [6.53, 7.35, 8.33], [3.53, 4.56, 2.42], [5.36, 8.58, 0.23], [3.12, 1.44, 9.18], [7.85, 0.91, 5.21], [0.75, 2.2, 4.56], [3.03, 1.38, 5.12], [3.09, 3.77, 5.2], [2.01, 5.87, 0.79], [7.41, 5.87, 3.92], [1.2, 3.81, 1.54], [3.18, 2.49, 1.19], [0.88, 5.13, 8.83], [1.88, 2.38, 7.27], [7.3, 5.66, 10.03], [1.34, 6.74, 3.07], [5.13, 10.18, 4.37], [9.3, 9.94, 1.3], [5.61, 6.82, 6.09], [6.08, 2.19, 1.72], [8.37, 1.72, 2.94], [7.22, 0.6, 0.34], [3.19, 4.14, 9.64], [2.57, 8.16, 10.11], [7.84, 5.92, 6.58], [9.03, 3.95, 8.11], [4.55, 6.29, 9.93], [6.11, 9.33, 6.54], [4.57, 2.57, 3.6], [9.94, 6.21, 4.97], [9.66, 5.4, 2.69], [1.25, 4.47, 3.87], [10.22, 8.94, 9.45], [7.59, 1.23, 7.67], [3.88, 0.09, 7.01], [5.38, 7.86, 3.96], [5.69, 1.55, 5.89], [8.89, 6.83, 8.62], [1.21, 0.18, 6.13], [6.99, 9.8, 2.69], [1.76, 0.23, 0.46], [6.96, 3.02, 9.43], [9.75, 1.98, 6.65], [7.12, 3.31, 6.76], [1.92, 9.72, 8.24]], "Ta": [[3.68, 7.16, 2.22], [4.47, 2.92, 7.63], [1.19, 7.37, 7.54], [9.76, 1.01, 9.04], [2.89, 6.53, 5.24], [7.85, 8.3, 5.04], [8.96, 3.88, 4.99], [10.15, 7.11, 0.71]]}}, "density": {"method": "The volume that VASP's r²SCAN gave after the learned potential's quench.", "known_error": "Against 31 measured amorphous metals it was 3% high on average, and its root-mean-square error in a change was 9%.", "g_per_cm3": 8.56}}